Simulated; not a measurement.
{"formula": "RbNaHgF6", "space_group": "P312", "property": "magnetic ground state among collinear orders", "method": {"name": "r²SCAN", "program": "dft", "known_error": "On insulators without a U in our tests, it told rightly whether a magnet has a net moment or is an antiferromagnet in 124 of 135, missed measured ordered moments by 0.4 μB on average, and gave an order to 9 of 22 that really have none. Its competing phases and elements may have used any of our builds. Put on one zero, their energies agreed within 0.13 meV per atom in nine of ten, but about one magnetic run in fifty ended in another state."}, "notes": ["The moments are spins alone, and a site's is that within a sphere whose radius is about 0.4 of its atom's shortest bond.", "The values with spin–orbit coupling rest on a further run, with no atom moved and the spins started along c. All the others leave it out.", "The gap of a halide in r²SCAN is typically 25 to 35% too narrow, by our tests."], "caution": "Some of these results are doubtful; see the notes after them.", "values": {"magnetic_order": "ferromagnetic", "kind_of_order_is_decided_in_this_method": false, "net_moment_μB_per_formula_unit": 2.0, "magnetisation_T": 0.13, "site_moments_μB": {"Hg": 0.58, "F": 0.23}, "with_spin_orbit": {"sizes_of_spin_moments_μB": {"Hg": 0.58, "F": 0.23}, "net_spin_moment_μB_per_formula_unit": 1.96}, "without_it_on_the_same_k_points": {"sizes_of_spin_moments_μB": {"Hg": 0.58, "F": 0.23}, "net_spin_moment_μB_per_formula_unit": 2.0}, "list_of_orders": [{"order": "spins opposed in none of the Hg–Hg pairs at 5.83 Å and all at 5.93 Å", "energy_meV_per_magnetic_atom": -0.2}, {"order": "parallel spins", "energy_meV_per_magnetic_atom": 0}, {"order": "spins opposed in 2/3 of the Hg–Hg pairs at 5.83 Å and none at 5.93 Å", "energy_meV_per_magnetic_atom": 0.2}, {"order": "spins opposed in 2/3 of the Hg–Hg pairs at 5.83 Å and all at 5.93 Å", "energy_meV_per_magnetic_atom": 0.2}]}, "structure": {"cell": {"a": 5.834, "c": 5.926}, "sites": [["Rb", "1a", 0, 0, 0], ["Na", "1d", "1/3", "2/3", 0.5], ["Hg", "1f", "2/3", "1/3", 0.5], ["F", "6l", 0.3816, 0.0279, 0.6955]], "relaxed_in": "r²SCAN", "starting_structure": "a calculated one from the Alexandria database"}, "ground_state": {"method": "r²SCAN", "program": "dft", "energy_above_hull_meV_per_atom": 25}, "notes_on_the_results": {"notes": ["By their coarse meshes of k-points, the list's energies can be several meV off.", "The lowest orders that were compared lie within 1 meV per magnetic atom of each other, so in this method the crystal would order only below about 10 K, if at all, unless other pairs of spins couple more strongly.", "The magnetic order is undecided, since the lowest states are too close to rank with confidence. One of them has opposed spins and no net moment, and the values are for another.", "No state is clearly lower than this one, of those found from five collinear starts. The list's distances and energies, per Hg, are from rougher runs with fewer k-points, on the structure relaxed from parallel spins. With the full k-points, and relaxed only where that promised a gain, the best other state lies 0.2 meV per Hg lower. That is so slight that parallel spins are shown by convention. The gap depends on the order: in r²SCAN and on the same k-points, another state, with opposed spins and no net moment, has a gap that is 0.06 eV wider. The list leaves out the state without moments, which lies at +638."]}}